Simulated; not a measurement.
{"formula": "Mg5ZnO6", "space_group": "C2/m", "property": "surface energy and band edges", "of": {"face": "(1 1 1)", "termination": "Mg2O2, with MgZnO2 at 0.94 Å beneath it as cut"}, "method": {"name": "r²SCAN on a slab, with HSE06 for the band edges that are marked so", "program": "dft", "known_error": "In our tests on ten faces, ionisation energies were on average 0.4 eV off in HSE06 and 0.8 in r²SCAN, and up to 1.1 and 1.7 too low (MgO), and seven faces' affinities 0.3 and 0.4 eV off on average, and up to 0.9 and 1.2; the surface energy is untested."}, "notes": ["The band edges are the crystal's own, and leave out the face's states in the gap.", "The cut breaks 25.2 Mg–O (2.09 to 2.11 Å) and 5.0 Zn–O (2.13 Å) bonds per nm², for the two new faces together.", "The slab is bare and stoichiometric. A learned potential (PET-OMat) chose its cut and starting positions, from which r²SCAN relaxed it, with its middle held. A reconstruction may have been missed.", "The remaining notes are on the crystal's structure and ground state.", "The gap in r²SCAN is typically 20 to 30% too narrow, by our tests."], "values": {"surface_energy_J_per_m2": 1.7, "ionisation_energy_eV": 5.23, "electron_affinity_eV": 0.77, "ionisation_energy_hse06_eV": 5.97, "electron_affinity_hse06_eV": 0.46, "gap_at_face_eV": 3.26, "filled_surface_states_above_valence_top_eV": 0.13, "empty_surface_states_below_conduction_bottom_eV": 1.06, "tensile_surface_stress_averaged_over_directions_N_per_m": 1.7, "outer_atoms_move_out_from_slab_middle_A": {"O": 0.03, "Mg": -0.07}}, "structure": {"cell": {"a": 5.164, "b": 8.94, "c": 5.163, "beta": 109.51}, "sites": [["Mg", "2a", 0, 0, 0], ["Mg", "4g", 0, 0.3346, 0], ["Mg", "4h", 0, 0.1669, 0.5], ["Zn", "2d", 0, 0.5, 0.5], ["O", "4i", 0.2467, 0, 0.7535], ["O", "8j", 0.2472, 0.1687, 0.2479]], "relaxed_in": "r²SCAN", "starting_structure": "a calculated one from the Alexandria database", "slab": {"atoms": 72, "thickness_A": 17.0, "surface_cell": {"a": 5.16, "b": 7.89, "gamma": 77.4}}}, "ground_state": {"method": "r²SCAN", "program": "dft", "energy_above_hull_meV_per_atom": 15, "magnetic_order": "none"}, "run_times": {"this_property": ["The learned potential PET-OMat, first guess at the structure, which DFT may not use (12 atoms): 11 s on 4 vCPUs (AMD EPYC).", "The learned potential PET-OMat, screening and relaxations of candidate slabs, 3 runs (at most 128 atoms): from 34 s (1 face) to 5.7 min (17 faces) on 16 vCPUs, summing to 6.9 min.", "r²SCAN relaxation in a fixed cell, 2 runs (60 atoms, 6 k-points, cell with vacuum, 4 steps): 3 s each on one H100 GPU.", "r²SCAN relaxation in a fixed cell, 4 runs (cell with vacuum): from 16 s (48 atoms, 12 k-points, 5 steps) to 34 s (72 atoms, 12 k-points, 4 steps) on 16 vCPUs (AMD EPYC), summing to 1.9 min.", "r²SCAN single point, 5 runs: from 4 s (12 atoms, 144 k-points) to 47 s (60 atoms, 12 k-points, cell with vacuum) on 4 vCPUs, summing to 2.0 min.", "r²SCAN single point, 7 runs (cell with vacuum): from 9 s (60 atoms, 6 k-points) to 38 s (96 atoms, 12 k-points) on 16 vCPUs (AMD EPYC), summing to 2.3 min.", "r²SCAN single point with band energies, 3 runs (12 k-points, cell with vacuum): from 57 s (96 atoms, bands at 20 k-points) to 68 s (96 atoms, bands at 22 k-points) on 16 vCPUs (AMD EPYC), summing to 3.0 min.", "r²SCAN single point with band energies, 2 runs (12 atoms, bands at 1 k-point): 7 s (60 k-points) and 7 s (4×4×4 k-mesh) on 4 vCPUs (AMD EPYC).", "HSE06 single point with band energies (12 atoms, 60 k-points, bands at 2 k-points): 8 s on 16 vCPUs (AMD EPYC).", "HSE06 single point, 3 runs (cell with vacuum): from 5.6 min (48 atoms, 6 k-points) to 10 min (60 atoms, 4 k-points) on 16 vCPUs (AMD EPYC), summing to 26 min.", "Together these used 11 vCPU-hours and 7 s of an H100.", "These runs were for 3 cuts of its faces together."]}}